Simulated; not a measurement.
{"material": "amorphous In₁₄Ag₉As₅Se₇₂", "nominal_atomic_percent": {"Ag": 9.0, "As": 5.0, "In": 14.0, "Se": 72.0}, "how_its_cells_were_made": "The learned potential PET-MAD-S 1.6 cooled 6 melts of about 100 atoms (starting temperature 900 to 1100 K) at 7.1 to 8.3 K/ps, under 1 GPa and with its pressure corrected to DFT's, to 45% of their starting temperature, and then to 300 K in a few ps. VASP, in r²SCAN+rVV10 without spin, then relaxed each glass's atoms and volume at 0 K. The melts were cooled under a load, which was chosen to bring six trial glasses near their measured densities. So fast a quench leaves more disorder than a real glass has, and the composition may really crystallise or unmix.", "cell": "Number 1 of 6. One cell's values scatter about the glass's.", "atoms_in_the_cell": {"Ag": 9, "As": 5, "In": 14, "Se": 72}, "structure": {"method": "A learned potential's quench, last relaxed in r²SCAN+rVV10 by our DFT code.", "cubic_cell_side_angstrom": 13.928, "positions_angstrom": {"Ag": [[12.5, 0.39, 8.35], [5.96, 10.21, 13.6], [13.6, 8.13, 0.13], [0.02, 0.22, 1.53], [12.51, 12.7, 13.36], [13.91, 2.88, 3.02], [0.93, 7.96, 2.79], [8.72, 1.97, 9.36], [0.4, 10.75, 6.84]], "As": [[11.49, 5.05, 1.07], [5.79, 13.66, 8.45], [2.92, 4.85, 10.32], [9.16, 0.14, 6.43], [9.81, 9.86, 0.67]], "In": [[6.07, 1.57, 12.27], [9.4, 0.41, 13.53], [2.85, 7.65, 5.44], [0.35, 5.0, 8.11], [8.54, 9.42, 10.79], [5.96, 11.93, 4.83], [7.49, 3.16, 1.31], [12.18, 5.79, 4.48], [5.29, 1.7, 5.28], [3.78, 4.5, 1.8], [13.89, 1.63, 11.1], [5.61, 7.14, 11.45], [6.67, 8.31, 7.81], [2.38, 8.3, 9.21]], "Se": [[2.42, 0.73, 0.45], [4.55, 7.7, 3.35], [8.02, 6.18, 8.67], [8.36, 6.75, 10.92], [2.83, 6.89, 1.15], [10.27, 6.55, 6.04], [1.03, 5.98, 4.51], [7.87, 3.39, 11.56], [13.09, 2.08, 13.75], [13.07, 0.56, 4.23], [10.92, 12.53, 5.57], [5.86, 9.47, 10.1], [6.06, 7.61, 0.09], [4.48, 9.95, 2.43], [11.23, 5.33, 10.62], [9.19, 9.87, 8.32], [3.75, 12.8, 0.79], [4.35, 11.97, 12.67], [1.71, 1.23, 6.92], [11.93, 10.16, 13.62], [1.58, 6.62, 12.91], [7.29, 13.74, 10.27], [10.49, 13.19, 11.48], [12.02, 7.12, 2.14], [4.1, 7.07, 7.63], [8.49, 0.45, 4.13], [2.64, 3.77, 8.23], [6.99, 0.47, 0.57], [8.26, 5.56, 2.27], [2.48, 2.92, 11.85], [0.96, 13.56, 5.3], [10.07, 3.74, 8.0], [8.43, 10.96, 12.91], [1.92, 10.96, 9.03], [13.42, 4.37, 10.52], [11.52, 9.15, 10.84], [11.47, 2.31, 6.76], [5.26, 4.85, 10.28], [0.15, 7.54, 8.16], [12.06, 11.91, 7.51], [12.63, 10.84, 3.27], [6.7, 10.8, 2.63], [1.55, 9.95, 1.15], [5.38, 3.9, 13.85], [3.35, 3.54, 5.04], [9.52, 8.58, 5.07], [4.55, 10.61, 6.65], [8.29, 6.78, 0.29], [11.13, 8.49, 8.6], [11.23, 1.29, 10.49], [11.36, 3.58, 2.99], [9.66, 11.73, 2.24], [13.79, 4.25, 0.51], [11.03, 13.57, 1.52], [0.82, 12.98, 12.08], [3.87, 1.27, 10.97], [1.15, 0.3, 9.01], [4.31, 13.7, 4.03], [7.22, 8.33, 5.21], [13.24, 3.79, 6.04], [9.5, 3.06, 13.27], [11.57, 7.02, 12.21], [2.55, 10.29, 5.43], [2.55, 2.4, 2.93], [7.47, 12.34, 7.03], [5.05, 4.96, 4.12], [13.44, 9.3, 4.78], [6.27, 1.92, 7.66], [7.51, 2.65, 4.1], [0.79, 11.71, 2.46], [0.23, 11.11, 10.7], [3.01, 8.25, 11.8]]}}, "density": {"method": "The volume that VASP's r²SCAN+rVV10 gave after the learned potential's quench.", "known_error": "It was about 4% under the measured density in 32 chalcogenide glasses and films.", "g_per_cm3": 5.31}, "thermal_conductivity": {"method": "Calculated by the harmonic theory of Allen and Feldman, in r²SCAN+rVV10 without spin, by our plane-wave PAW DFT code. That relaxed the cell's atoms again at its volume, to 0.003 eV/Å, and found its force constants by perturbation theory, at 420 eV and Γ. They were interpolated to 4×4×4 wavevectors. The long-ranged forces of the Born charges are left out in this cell, where the filled and empty levels at that k-point, which may be a defect's, lie within 0.5 eV, and the levels there are smeared by 0.05 eV. A mode's diffusivity sums its couplings to the others by the heat flux, and we gave that sum's delta function a Gaussian's standard deviation of 0.35 meV, which is four spacings of the lower half of the modes. The modes have Bose–Einstein statistics, and the structure is frozen at every temperature. Anharmonicity, the long free paths of sound waves, any electrons' heat and a film's interfaces are left out.", "known_error": "It usually reads low, and it failed its check on changes. For about 35 chalcogenide glasses and films at room temperature, it gave a median of about 0.75 of the measured value, and 0.6 to 1.15 for eight in ten. Most bulk selenides read about 0.7, as did Ge₂Sb₂Te₅, the best-measured film, while one laboratory's films and two Te-rich glasses mostly read high. It followed the changes among bulk Ge–Ga–Se glasses, but among like tellurides it did worse than assuming none. Other temperatures are unchecked, and many such glasses soften or crystallise below 600 K.", "at_300_k_w_per_m_k": 0.171, "along_x_y_and_z_at_300_k_w_per_m_k": [0.181, 0.162, 0.17], "by_temperature_w_per_m_k": {"100 K": 0.158, "150 K": 0.166, "200 K": 0.169, "250 K": 0.17, "300 K": 0.171, "400 K": 0.172, "500 K": 0.172, "600 K": 0.173}}, "run_times": ["r²SCAN+rVV10 relaxation, perturbation theory and Allen–Feldman sums in our DFT code (100 atoms): 3,718 s on 16 vCPUs (AMD EPYC)."]}